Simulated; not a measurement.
{"material": "Cu(111) on W₂B(101) (CuAl₂ structure)", "family": "metal films on borides", "design": {"metal": "Cu(111)", "substrate": "W2B(101)"}, "interface": "Cu(111) on W₂B(101) (CuAl₂ structure)", "metal_structure": "fcc", "model": "A clean film on a clean face, at 0 K. It is strained to a common cell with at least six of its atoms to a layer, and never to a smaller one or a multiple of that, even where the two lattices match, so it usually meets the face at many different sites. The work of adhesion is the work to part them, or twice the metal's surface energy if that is less. The contact angle follows from it by the Young–Dupré equation.", "method": "r²SCAN+rVV10 with PAW at 450 eV, in the DFT code. The learned potential PET-MAD searched for the face's reconstruction and the film's placing, and DFT relaxed the lowest that it found, with the ceramic's lower half held and the film's outer layers rigid. There is no dipole correction. Each material's crystal and surface energy, and an insulator's band edges, were calculated once beforehand, and aren't among this design's timed runs.", "check_against_measurements": {"summary": "The work of adhesion was compared with published wetting, mostly read at second hand (Samsonov 1973, Passerone 2006 and 2007, and others). Nearly all is of liquid drops, whose works were divided by 0.78, the median ratio of the liquids' measured tensions to the calculated surface energies. On 18 pairs, changes were 1.21 J/m² off, against 1.36 for predicting none. All 18 were calculated to wet fully, though 13 were measured at over 90°, perhaps on oxidised faces. Each value is then twice the metal's surface energy, whatever the substrate. With one disputed pair, Cu on TiB₂, the method is no better than predicting no change. The height is unchecked. Those pairs are all on TiB₂, ZrB₂ and HfB₂, so the other borides are unchecked, as are films of Sb, Bi and compounds.", "properties": {"work of adhesion": {"bar": "missed, with an error in a change of 1.21 J/m² where at most 0.45 was allowed, and 55% of signs right where 80% were needed", "least_change_taken_as_resolved": "1.3 J/m²"}}}, "known_limit": "The work to part is the strained film's, while the metal's surface energy is the unstrained one. The contact angle, the cap on the work of adhesion and any interface energy therefore mix the two, and may be biased where the strain changes the film's area by over 5%, as it does in this cell. The size of that bias wasn't calculated.", "caution": "Some of these results are doubtful; see the notes after them.", "work_of_adhesion_J_per_m2": 3.71, "work_to_part_J_per_m2": 3.96, "work_to_part_before_sides_relax_J_per_m2": 4.97, "work_to_part_by_PET_MAD_J_per_m2": 3.24, "given_back_as_sides_relax_J_per_m2": {"film": 0.92, "ceramic": 0.09}, "contact_angle_degrees": 0, "metal_surface_energy_J_per_m2": 1.85, "ceramic_surface_energy_mean_of_both_faces_J_per_m2": 3.9, "first_layer_above_highest_ceramic_atom_angstrom": 1.72, "first_layer_to_nearest_ceramic_atom": {"Cu–W": {"least_angstrom": 2.43, "mean_angstrom": 2.59, "film_atoms": 7, "film_atoms_near_the_least": 7, "near_means_within_angstrom": 0.35}, "Cu–B": {"least_angstrom": 2.11, "mean_angstrom": 2.42, "film_atoms": 7, "film_atoms_near_the_least": 4, "near_means_within_angstrom": 0.35}}, "in_the_top_angstrom_of_a_cell_of_the_bare_face": "2 W and 1 B", "area_angstrom2": 40.5, "film_principal_strains": [0.0536, 0.0013], "angle_as_laid_between_film_shortest_in_plane_bond_and_face_shortest_repeat_degrees": 14.5, "k_mesh": [6, 3, 1], "crystals": ["W₂B is indexed in I4/mcm, with a = 5.551 Å, c = 4.748 Å, as DFT relaxed it. It started from the Crystallography Open Database's entry 1511333, which PET-MAD relaxed first."], "structure_relaxed_by_PET_MAD": {"cell_angstrom": [[4.587, 0.0, 0.0], [2.13, 8.839, 0.0], [0.0, 0.0, 28.374]], "elements": ["W", "W", "B", "B", "W", "W", "W", "W", "B", "B", "W", "W", "W", "W", "B", "B", "W", "W", "W", "W", "B", "B", "W", "W", "W", "W", "B", "B", "W", "W", "W", "W", "B", "B", "W", "W", "Cu", "Cu", "Cu", "Cu", "Cu", "Cu", "Cu", "Cu", "Cu", "Cu", "Cu", "Cu", "Cu", "Cu", "Cu", "Cu", "Cu", "Cu", "Cu", "Cu", "Cu", "Cu", "Cu", "Cu", "Cu", "Cu", "Cu", "Cu"], "positions_angstrom": [[2.507, 3.834, 5.5], [5.865, 8.253, 5.5], [4.877, 3.282, 5.567], [3.648, 7.701, 5.567], [1.369, 1.168, 5.92], [4.728, 5.588, 5.92], [3.676, 1.873, 7.037], [2.447, 6.293, 7.037], [3.623, 4.243, 7.468], [2.394, 8.662, 7.468], [1.34, 3.646, 7.722], [4.699, 8.066, 7.722], [1.353, 1.282, 8.917], [4.712, 5.702, 8.917], [3.645, 0.716, 9.205], [2.416, 5.136, 9.205], [3.569, 3.076, 9.494], [2.34, 7.495, 9.494], [1.267, 3.73, 10.718], [4.623, 8.147, 10.733], [2.378, 1.672, 11.104], [5.743, 6.093, 11.101], [4.693, 1.054, 11.313], [3.466, 5.49, 11.309], [3.555, 3.148, 12.529], [2.3, 7.564, 12.577], [1.273, 2.498, 12.693], [4.623, 6.925, 12.723], [2.371, 0.466, 13.201], [5.734, 4.889, 13.191], [4.642, 1.25, 14.411], [3.444, 5.619, 14.374], [4.528, 3.562, 14.804], [3.255, 7.955, 14.749], [2.3, 2.963, 14.758], [5.61, 7.346, 14.831], [6.63, 8.728, 16.785], [8.227, 6.891, 16.682], [5.71, 5.078, 16.041], [5.797, 10.923, 16.883], [8.911, 9.347, 15.937], [10.155, 13.255, 16.758], [8.012, 11.561, 16.985], [7.313, 7.882, 18.867], [5.05, 6.668, 18.673], [7.288, 5.461, 18.773], [7.166, 10.368, 18.865], [9.474, 9.194, 18.61], [7.137, 13.005, 18.763], [9.466, 11.786, 18.892], [8.726, 7.9, 20.818], [6.456, 6.637, 20.818], [4.186, 5.374, 20.818], [8.68, 10.425, 20.818], [6.41, 9.162, 20.818], [8.633, 12.951, 20.818], [6.363, 11.688, 20.818], [5.668, 7.9, 22.874], [7.985, 6.637, 22.874], [5.715, 5.374, 22.874], [5.622, 10.425, 22.874], [7.939, 9.162, 22.874], [10.162, 12.951, 22.874], [7.892, 11.688, 22.874]]}, "structure_relaxed_by_DFT": {"cell_angstrom": [[4.587, 0.0, 0.0], [2.13, 8.839, 0.0], [0.0, 0.0, 28.374]], "elements": ["W", "W", "B", "B", "W", "W", "W", "W", "B", "B", "W", "W", "W", "W", "B", "B", "W", "W", "W", "W", "B", "B", "W", "W", "W", "W", "B", "B", "W", "W", "W", "W", "B", "B", "W", "W", "Cu", "Cu", "Cu", "Cu", "Cu", "Cu", "Cu", "Cu", "Cu", "Cu", "Cu", "Cu", "Cu", "Cu", "Cu", "Cu", "Cu", "Cu", "Cu", "Cu", "Cu", "Cu", "Cu", "Cu", "Cu", "Cu", "Cu", "Cu"], "positions_angstrom": [[2.507, 3.834, 5.5], [5.865, 8.253, 5.5], [4.877, 3.282, 5.567], [3.648, 7.701, 5.567], [1.369, 1.168, 5.92], [4.728, 5.588, 5.92], [3.676, 1.873, 7.037], [2.447, 6.293, 7.037], [3.623, 4.243, 7.468], [2.394, 8.662, 7.468], [1.34, 3.646, 7.722], [4.699, 8.066, 7.722], [1.353, 1.282, 8.917], [4.712, 5.702, 8.917], [3.645, 0.716, 9.205], [2.416, 5.136, 9.205], [3.569, 3.076, 9.494], [2.34, 7.495, 9.494], [1.265, 3.733, 10.714], [4.623, 8.144, 10.73], [2.382, 1.662, 11.068], [5.76, 6.083, 11.063], [4.692, 1.079, 11.299], [3.473, 5.525, 11.294], [3.524, 3.158, 12.49], [2.275, 7.577, 12.556], [1.227, 2.532, 12.714], [4.584, 6.964, 12.763], [2.35, 0.488, 13.159], [5.729, 4.898, 13.15], [4.627, 1.252, 14.366], [3.436, 5.602, 14.315], [4.545, 3.553, 14.734], [3.255, 7.936, 14.7], [2.305, 2.944, 14.715], [5.614, 7.334, 14.815], [6.582, 8.726, 16.726], [8.135, 6.849, 16.598], [5.756, 5.105, 16.085], [5.77, 10.889, 16.819], [8.85, 9.313, 15.941], [10.196, 13.232, 16.669], [7.978, 11.582, 16.903], [7.307, 7.878, 18.768], [5.047, 6.677, 18.53], [7.271, 5.456, 18.655], [7.167, 10.367, 18.762], [9.471, 9.186, 18.555], [7.134, 13.013, 18.672], [9.46, 11.791, 18.786], [8.734, 7.899, 20.698], [6.464, 6.636, 20.698], [4.194, 5.374, 20.698], [8.688, 10.425, 20.698], [6.417, 9.162, 20.698], [8.641, 12.95, 20.698], [6.37, 11.687, 20.698], [5.676, 7.899, 22.754], [7.993, 6.636, 22.754], [5.723, 5.374, 22.754], [5.629, 10.425, 22.754], [7.946, 9.162, 22.754], [10.17, 12.95, 22.754], [7.9, 11.687, 22.754]]}, "work_of_adhesion_is_capped": "The calculated work to part is larger than the metal's own work of cohesion, so the work of adhesion is the latter. The work to part is the interface's, and a margin of under about 0.1 J/m² doesn't settle which would break first.", "notes_on_the_results": {"warnings": ["The first layer's atoms have moved sideways against one another by 0.5 Å in rms, so that layer has turned or rearranged under the rest of the film, and the results are for that structure. In PET-MAD this placing takes 3.24 J/m² to part, against a median of 3.24 for all 16."]}, "run_times": ["search of a film's placings with PET-MAD (64 atoms): 87 s on 16 vCPUs (AMD EPYC).", "r²SCAN+rVV10 relaxation of a slab, 5 runs (28 to 64 atoms): 23 to 334 s each on 16 vCPUs (AMD EPYC, Intel Xeon)."]}